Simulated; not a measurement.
{"step": "SiH3CH3* → CH3* + SiH3*", "covered_by": "PF3*, 7 in the cell, or 4.4 a nm²", "face": "MnP-type RhSi(011)", "about": "Part of a network of reactions for the thermal atomic layer deposition of RhSi on itself. The slab was cut from the crystal at rev-vdW-DF2's lattice (a = 5.570, b = 3.107, c = 6.393 Å), and is 7.0 Å thick, with its lowest 50% of atoms held and Si outermost. In rev-vdW-DF2 it had the lowest surface energy of 38 endings of 9 low-index faces that aren't polar, each in its smallest cell, at chemical potentials midway between those of the film's equilibria with its two neighbouring solids. In rev-vdW-DF2's tests of this slab with Cl, CO and an adatom, a finer k-mesh than the energies' moved an energy of adsorption by up to 0.02 eV (1.2%), and more held layers by 0.05 eV (3.8%), where the percentages are of those energies' mean size. The film is taken to be this form of the crystal, though it may grow in another, or be amorphous.", "method": "Plane-wave PAW DFT in our DFT code. rev-vdW-DF2 made the structures and vibrations, from starts that learned potentials proposed, and r²SCAN+rVV10, optB88-vdW and RPBE are single points on those structures. optB88-vdW is close kin to rev-vdW-DF2, so their agreement shows little. RPBE has no dispersion, so it binds large fragments too weakly, to the slab and to each other. A star marks what is adsorbed. Energies are electronic, with no zero-point energy unless they say so. PET-MAD ran with D3 dispersion. The slab is Rh48Si48, with its lowest 48 atoms held, in a cell of 1.58 nm² by 25 Å, with a dipole correction. Its k-mesh is 2×2 shifted for structures and 2×2 shifted for energies, which are extrapolated from a Gaussian smearing of 0.2 eV. Each energy had a search for lower electronic states. rev-vdW-DF2's also tested for a magnet, and the other methods have spin only where it found one. In a bond or a structure the slab's atoms are marked (s) and the layer's (l), and z is from the slab's highest atom under the layer alone. Atoms count as bonded within 1.22 times the sum of their covalent radii plus 0.1 Å, and hollows of different stacking aren't told apart. Wavenumbers are with the slab held still, so by the reduced mass the stretch of a bond to one of its atoms is too low, by up to about half where that atom is much the lighter. The layer is held still too, so the stretch of a heavy atom's bond to one of its light atoms can be several times too low. The layer's copies are spectators, and whatever the equation names is added to them. Every structure has that same count, which stay whole on the slab but are arranged anew, and its energy is taken against the layer alone, as its own search arranged it, which needn't be the lowest way. What is added can squeeze the spectators into the rest of a small cell, which can cost more than on a wide face at this coverage. Only a metal atom that is added, bare or in a complex, may bond to spectators, and not if one of its ligands is their like. Any other bond to one counts as another species, and so as another step. Whether such a layer would form, or last at a process's temperature, isn't tested here. Each reactant and product is at its lowest found, in a cell of its own with the whole layer. But SiH3CH3* was sought by landing the free molecule, so a lower form may lie behind a barrier. A path may pass through such a form, and the values still count from the given one.", "the_layer_alone_in_rev-vdW-DF2": {"copies_by_their_bonds": {"P to 1 Rh": 7}}, "search": "The learned potential PET-MAD began 36 scans and 80 guesses with the bonds half made, tried tops in 96 further arrangements of the spectators, and refined the lowest. DFT tried 2 of its lowest paths, and a lower one may exist. Moves between sites, of the spectators too, are taken to be faster than the step.", "known_errors": ["Against 15 barriers of small molecules on Ru, Rh, Ir and NiAl, derived from measurements (three are those of functionals that match molecular beams, one of them RPBE), the mean absolute error was 0.41 eV (46% of the mean size) in rev-vdW-DF2, 0.50 (55%) in r²SCAN+rVV10, 0.35 (39%) in optB88-vdW and 0.16 (18%) in RPBE. On average rev-vdW-DF2 put the 7 from the gas 0.56 eV (77%) too low, the 5 splittings on the surface 0.29 eV (31%) too low and the 3 recombinations 0.28 eV (22%) too high. In rev-vdW-DF2, 29 differences between them of over 0.2 eV (0.87 on average) were 58% off, and 86% had the right sign. So rev-vdW-DF2 missed our pass mark (0.2 eV and 25%, with differences under 50% off and 85% right in sign). RPBE met it. Trends between faces are barely tested. No measured case had a halogen, a precursor or a large ligand, or was on Mo or a silicide.", "That check is of clean faces. Among spectators only two values were checked, water's binding among O on Ru and CO's barrier to burning among O on Rh (with 0.44 of a layer, against the measured 0.5), and the mean absolute error was 0.18 eV (20% of the mean size) in rev-vdW-DF2, 0.33 (37%) in r²SCAN+rVV10, 0.18 (21%) in optB88-vdW and 0.27 (30%) in RPBE. These are too few for a pass.", "A lower arrangement may exist. A fragment that is no step's reactant has seldom had such a start.", "Of 161 random states and tops on covered faces, a search twice as long from another seed found one lower by over 0.1 eV for 29 (18%), by 1.12 eV at most, and only a higher one for 25. It found one for 1 of the 2 that had none.", "In 14 random cases with no spin in the narrower cells, VASP's r²SCAN+rVV10 gave the saddles' heights over their two ends within 0.008 eV of this program's on average (1.0% of their mean size), and 0.04 eV at worst."], "outcome": "On the lowest proposed path DFT couldn't converge this step's saddle, so the barrier is only an estimate, which may be too high or too low. The top is no stationary point: DFT relaxed it with its reacting coordinates held where PET-MAD's path was highest, and with springs on any other bond within the adsorbate that was about to part. ", "reaction_energy_eV": {"covered": {"rev-vdW-DF2": -0.28, "r²SCAN+rVV10": -0.56, "optB88-vdW": -0.16, "RPBE": 0.71, "range": "1.27 eV, 297% of their mean size (0.40 eV without RPBE)", "signs": "differ, but only by RPBE's"}, "clean": {"rev-vdW-DF2": -1.06, "r²SCAN+rVV10": -1.17, "optB88-vdW": -1.02, "RPBE": -0.95}}, "in_rev-vdW-DF2": {"apart": {"SiH3CH3*": "it lies clear of the slab", "CH3*": "C to 1 Si", "SiH3*": "Si to 1 Rh and 1 Si; H to 1 Si"}, "at_the_top": {"bonds_to_the_slab_Å": {"Si5–Si(s)": [2.48, 2.81], "Si5–Rh(s)": [2.53], "H6–Rh(s)": [1.74]}, "own_bonds_Å": {"C1–H2": 1.09, "C1–H3": 1.09, "C1–H4": 1.09, "Si5–H6": 1.67, "Si5–H7": 1.6, "Si5–H8": 1.83}, "bader_charge_e": 0.12, "bader_charges_e": {"C1": -0.08, "H2": 0.04, "H3": 0.05, "H4": 0.06, "Si5": 1.16, "H6": -0.4, "H7": -0.59, "H8": -0.12}, "work_function_eV": {"the_layer_alone": 5.37, "with_it": 5.09}, "wavenumbers_cm-1": "1244i 108 136 171 184 189 214 286 367 446 517 629 656 1020 1050 1086 1169 1374 1395 1440 1568 3032 3177 3190", "to_the_nearest_spectators_Å": ["H2–F(l) 2.35", "H7–F(l) 2.54", "H2–F(l) 2.61"]}}, "notes": ["SiH3CH3* is bound differently on the clean face (Si to 1 Rh; H to 1 Rh), so the two faces' values are of unlike states.", "In RPBE the reactant lies above the free molecule at this structure, so barriers and rates from that state mean little there."], "doubts": ["Some of these results are doubtful; see the notes after them."], "notes_on_the_results": {"doubts": ["In rev-vdW-DF2 1 of 5 starts of SiH3* on the clean face didn't stay as they were. The lowest of those became SiH2* + H*, 0.12 eV below the given state, which may be short-lived."]}, "run_times": ["a search for a fragment's layers with the learned potential PET-MAD (144 atoms): 4,945 s on 16 vCPUs (AMD EPYC).", "anneals by molecular dynamics, and relaxations with a learned potential, and not DFT (124 atoms): 67 s on one shared H100.", "relaxations with a learned potential, and not DFT (124 atoms): 1 s on one shared H100.", "rev-vdW-DF2 relaxation of a slab in our DFT code, 5 runs (124 atoms): 134 to 947 s each on 16 vCPUs (AMD EPYC, Intel Xeon).", "rev-vdW-DF2 single point on a slab in our DFT code, with a search for lower electronic states, 3 runs (124 to 132 atoms): 97 to 1,100 s each on 16 vCPUs (AMD EPYC, Intel Xeon).", "a search for a fragment's poses with the learned potential PET-MAD (104 atoms): 218 s on 16 vCPUs (AMD EPYC).", "a search for a step's saddles with the learned potential PET-MAD, 2 runs (104 to 132 atoms): 3,541 to 10,032 s each on 16 vCPUs (AMD EPYC, Intel Xeon).", "a search for a fragment's poses among spectators with the learned potential PET-MAD (132 atoms): 689 s on 16 vCPUs (AMD EPYC).", "rev-vdW-DF2 search for a saddle and its ends in our DFT code, with the learned potential PET-MAD choosing the steps (132 atoms): 10,338 s on 16 vCPUs (Intel Xeon).", "r²SCAN+rVV10 single point on a slab in our DFT code, with a search for lower electronic states, 2 runs (124 to 132 atoms): 180 to 638 s each on 16 vCPUs (AMD EPYC, Intel Xeon).", "optB88-vdW single point on a slab in our DFT code, with a search for lower electronic states, 2 runs (124 to 132 atoms): 60 to 96 s each on 16 vCPUs (AMD EPYC, Intel Xeon).", "RPBE single point on a slab in our DFT code, with a search for lower electronic states, 2 runs (124 to 132 atoms): 39 to 63 s each on 16 vCPUs (AMD EPYC).", "rev-vdW-DF2 force constants of an adsorbate by finite differences in our DFT code, 2 runs (132 atoms): 1,124 to 1,693 s each on 16 vCPUs (Intel Xeon)."]}